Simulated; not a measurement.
{"formula": "MoMn2", "space_group": "P6_3/mmc", "property": "plasma frequency and Fermi velocity", "method": {"name": "r²SCAN", "program": "The DFT code and BoltzTraP2 26.3.1", "known_error": "In our tests on 28 metals, its plasma frequencies missed the measured ones by 13% in the median and were mostly too high, most of all in the magnets Fe and FeSn, at 1.7 and 2.6 times the measured."}, "notes": ["BoltzTraP2 interpolated the bands from 744 irreducible k-points. The sums over the Fermi surface are at 300 K, without spin–orbit coupling, averaged over magnetic domains. The plasma frequency is Drude's, unscreened. All electrons are taken to have one mean free path λ, which isn't calculated. Correlations that make electrons heavier are left out.", "These are the figures of the magnetic order that is given, and can change much with that order.", "The remaining notes are on the crystal's structure and ground state.", "r²SCAN can give a metal moments that are too large, or that the real one lacks, and can choose the wrong order."], "caution": "The crystal's structure or ground state is in some doubt; see the notes after the results.", "structure": {"cell": {"a": 4.901, "c": 7.805}, "sites": [["Mo", "4f", "1/3", "2/3", 0.0742], ["Mn", "2a", 0, 0, 0], ["Mn", "6h", 0.8269, 0.6538, 0.25]], "relaxed_in": "r²SCAN", "starting_structure": "a calculated one from the Open Quantum Materials Database"}, "values": {"plasma_frequency_eV": 1.73, "rms_fermi_velocity_1e5_m_per_s": 1.42, "resistivity_times_mean_free_path_1e-16_ohm_m2": 25.7, "lowest_plasma_frequency_eV": 1.47, "highest_plasma_frequency_eV": 2.17, "resistivity_times_mean_free_path_along_best_axis_1e-16_ohm_m2": 17.0, "resistivity_times_mean_free_path_along_worst_axis_1e-16_ohm_m2": 34.5}, "ground_state": {"method": "r²SCAN", "program": "dft", "energy_above_hull_meV_per_atom": 99, "magnetic_order": "antiferromagnetic"}, "notes_on_the_results": {"notes": ["The plasma frequency is 1.47 eV in the ab plane and 2.17 along c, with a root mean square of 1.73. On their own k-mesh, these sums have 0.77 states per eV and atom at the Fermi level.", "The resistivity times λ is 34.5 × 10⁻¹⁶ Ω m² in the ab plane and 17.0 along c, with a harmonic mean of 25.7.", "The remaining notes are on the crystal's structure and ground state.", "A non-collinear magnetic order, of which none was calculated, is likely to be lower.", "In its magnetic order, a distortion strains the crystal by up to 0.5% and shifts atoms by up to 0.05 Å, which is averaged out in the structure that is given."]}, "run_times": {"this_property": ["r²SCAN single point with band energies, 13 runs (24 atoms, 280 k-points, spin-polarised): from 29 s (bands at 52 k-points) to 2.2 min (bands at 160 k-points) on 16 vCPUs (AMD EPYC), summing to 20 min.", "BoltzTraP2, band interpolation and Boltzmann transport, 4 runs (24 atoms, 30 bands): from 4 s (52 irreducible k-points) to 11 s (744 irreducible k-points) on 4 vCPUs (AMD EPYC), summing to 28 s.", "Together these used 5.3 vCPU-hours."]}}